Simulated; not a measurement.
{"formula": "CsTlGeF6", "space_group": "P312", "property": "orbital make-up of the electronic states", "method": {"name": "r²SCAN, with Löwdin's projections of the states", "program": "our DFT code", "known_error": "In our tests on 61 crystals, our DFT code and VASP agreed within 0.05 eV on a centre and 1 point on a share nine times in ten, but another choice of orbitals often changes a share by 10 to 60% of itself, and typically moves a centre by 0.1 eV, or by 0.3 for an early metal's d and 0.7 for a metal's p."}, "notes": ["Our DFT code projects the states on free atoms' orbitals, made orthogonal by Löwdin's method, and our own script averages over energy, so counts and shares are approximate.", "A shell's centre is the mean energy of the middle 80% of its filled states, over all its element's atoms, and its marks are the means around their 10% and 90% points. Its count includes its share of the bonds, so a formally empty shell has one too.", "What a shell has below the lowest energy that is counted, as in the 2s bands of N, O and F, is left out, so its count can be short.", "Energies are from the valence-band top, and states are counted down to −12 eV, or −17 for Cs 5p, Tl 6s and Ge 4s. A shell may have gaps between its marks, so its centre is a mean and needn't be a level. Weight in a distant band can pull a mark far out, and the centre too.", "The shares of the highest filled and the lowest empty state are means over any states that are degenerate with them. Those within 0.3 eV can differ, since a flatter band nearby can outweigh that state.", "The rest of the states lies in shells that aren't named, such as most elements' outer s, or in no orbital, as between the atoms. Most metals' empty p shells aren't projected on, so their neighbours' counts and shares take in part of that weight.", "The empty d shell of Cs isn't projected on, so the other atoms' shares take in part of that weight.", "These states are calculated without spin–orbit coupling, which would split Cs 5p and Tl 6p.", "The remaining notes are on the crystal's structure and ground state.", "Without spin–orbit coupling, the gap in r²SCAN of a halide of Tl or Pb is typically about 10% too narrow.", "With spin–orbit coupling a gap in r²SCAN is usually too narrow, so it needn't be nearer the real one than the gap without."], "values": {"filled_shells": {"Cs 5p": {"electrons_per_atom": 6.0, "centre_eV": -5.46, "lower_mark_eV": -5.7, "upper_mark_eV": -4.4}, "Tl 6s": {"electrons_per_atom": 1.9, "centre_eV": -1.57, "lower_mark_eV": -4.0, "upper_mark_eV": 0.0}, "Tl 6p": {"electrons_per_atom": 0.3, "centre_eV": -2.94, "lower_mark_eV": -5.2, "upper_mark_eV": -1.9}, "Ge 4s": {"electrons_per_atom": 0.5, "centre_eV": -7.44, "lower_mark_eV": -7.5, "upper_mark_eV": -7.0}, "Ge 4p": {"electrons_per_atom": 0.7, "centre_eV": -4.51, "lower_mark_eV": -4.9, "upper_mark_eV": -4.0}, "F 2p": {"electrons_per_atom": 5.6, "centre_eV": -2.6, "lower_mark_eV": -5.0, "upper_mark_eV": -1.4}}, "shares_within_0.3_eV_of_the_valence_band_top_percent": {"Tl 6s": 55, "F 2p": 42, "the rest": 3}, "shares_within_0.3_eV_of_the_conduction_band_bottom_percent": {"Tl 6p": 81, "F 2p": 4, "Ge 4p": 1, "the rest": 14}, "shares_of_the_highest_filled_state_percent": {"Tl 6s": 56, "F 2p": 42, "the rest": 1}, "shares_of_the_lowest_empty_state_percent": {"Tl 6p": 75, "F 2p": 4, "Ge 4p": 1, "the rest": 20}}, "structure": {"cell": {"a": 6.399, "c": 5.514}, "sites": [["Cs", "1a", 0, 0, 0], ["Tl", "1d", "1/3", "2/3", 0.5], ["Ge", "1f", "2/3", "1/3", 0.5], ["F", "6l", 0.4346, 0.1021, 0.6881]], "relaxed_in": "r²SCAN", "starting_structure": "a calculated one from the Alexandria database"}, "ground_state": {"method": "r²SCAN", "program": "our DFT code", "energy_above_hull_meV_per_atom": 58, "magnetic_order": "none"}, "notes_on_the_results": {"notes": ["The highest energy at which Cs 5p holds most of the states is −5.23 eV, and the next band begins 0.55 eV above that."]}, "run_times": {"this_property": ["Our DFT code, r²SCAN single point with density of states (9 atoms, 5×5×5 k-mesh, 10×10×10 k-mesh for the density of states): 17 s on 16 vCPUs (Intel Xeon)."]}}